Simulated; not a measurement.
{"formula": "AcRuO4Br", "space_group": "C2/m", "property": "refractive index and optical absorption", "method": {"name": "r²SCAN by independent particles, moved to HSE06's gap, without excitons, local fields, phonons or spin–orbit coupling", "program": "dft", "known_error": "We have no test on magnets, and in our tests on 54 other crystals with direct gaps over 1.2 eV, it missed the refractive index measured below the gap by 3% on average."}, "notes": ["Spin–orbit coupling, which is left out, may change the gap and this spectrum.", "The onsets share the error of HSE06's gap. In our one test on a magnet of a 4d or 5d metal HSE06's gap was about 2 eV wider than the measured one, and in 44 magnetic insulators of 3d metals it missed by 0.7 eV on average.", "The remaining notes are on the crystal's structure and ground state.", "The magnetic orders were compared without spin–orbit coupling, which is strong on Ru, and can change which is lowest.", "r²SCAN can choose the wrong magnetic order, or give one to a crystal that really has none."], "caution": "Some of these results are doubtful; see the notes after them.", "structure": {"cell": {"a": 10.996, "b": 7.609, "c": 7.252, "beta": 103.5}, "sites": [["Ac", "4i", 0.2307, 0, 0.1311], ["Ru", "4i", 0.3673, 0, 0.7328], ["Br", "4i", 0.0235, 0, 0.7528], ["O", "4i", 0.2894, 0, 0.4949], ["O", "4i", 0.4714, 0, 0.2338], ["O", "8j", 0.1844, 0.3271, 0.1331]], "relaxed_in": "r²SCAN", "starting_structure": "a calculated one from the Alexandria database"}, "values": {"refractive_index_at_long_wavelengths": 2.06, "electronic_permittivity": 4.23, "refractive_index_at_589_nm": 2.21, "refractive_index_at_589_nm_by_polarisation": {"along b": 2.01, "at 11° from c": 2.27, "at 25° from a": 2.32}, "birefringence_at_long_wavelengths": 0.223, "birefringence_at_589_nm": 0.303, "abbe_number": null, "onset_of_direct_absorption_at_1_per_μm_eV": 2.3, "onset_above_band_gap_eV": 0.29, "onset_of_direct_absorption_at_10_per_μm_eV": 2.52, "direct_absorption_at_589_nm_per_μm": 0, "efficiency_of_an_ideal_solar_cell_0.5_μm_thick_by_direct_absorption_percent": 12.7}, "ground_state": {"method": "r²SCAN", "program": "dft", "energy_above_hull_meV_per_atom": 56, "magnetic_order": "antiferromagnetic"}, "notes_on_the_results": {"notes": ["Every transition is moved up by 1.08 eV, which makes the least direct gap 2.12 eV, as in HSE06. The band gap in HSE06 is 2.01 eV, and without phonons nothing is absorbed between the two.", "The transition across r²SCAN's least direct gap is forbidden or nearly so: its Kane energy 2|p|²/m is under 0.01 eV. The first transition at that point whose mean Kane energy is 1 eV or more lies 2.46 eV higher.", "Some polarisation reaches 1 per μm at 2.26 eV, and at 2.38 eV all of them do, a spread of 0.12 eV. The first polarisation lies at 7° from a and the last at 11° from c, 72° apart.", "Up to 9 eV, the mean ε₂, smoothed by 0.1 eV, has 6 peaks, of which the lowest in energy and the most prominent are 0.90 at 2.5 eV, 2.7 at 3.6 eV, 3.3 at 4.7 eV and 4.7 at 8.1 eV.", "The mean index rises by 0.0128 from 656 to 486 nm, for an Abbe number of 94.4, which doesn't count, since the crystal absorbs at or near those wavelengths.", "Sunlight (AM1.5G) offers 14.3 mA/cm² above the band gap of 2.01 eV, of which a film 500 nm thick on a mirror, with no reflection at its front, absorbs 8.1 by direct transitions. With only the radiative loss of a perfect absorber with that gap, a film's efficiency would be 12.7%. That is as uncertain as the absorption near the edge.", "The shift exceeds the gap that it corrects, so the strength of the absorption near the edge is uncertain. Where that absorption is strong, the index is uncertain too, even at long wavelengths. In a magnet one shift for all transitions is crude, and those within an ion's own shell, which colour many such crystals, are missing.", "The remaining notes are on the crystal's structure and ground state.", "Without a U, the gap in r²SCAN of a compound with moments on an open d shell can be several times too narrow."]}, "run_times": {"this_property": ["HSE06 single point with band energies (28 atoms, 8 k-points, bands at 1 k-point, spin-polarised): 53 s on 32 vCPUs (Intel Xeon).", "r²SCAN single point with independent-particle optics, 2 runs (28 atoms, 72 k-points, spin-polarised): 1.8 min (1 k-point for the optics, 108 empty bands) and 22 min (180 empty bands, k·p interpolation between the k-points) on 16 vCPUs.", "Together these used 6.9 vCPU-hours."]}}